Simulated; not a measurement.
{"formula": "K3Cu2MgF9", "space_group": "P4/mmm", "property": "band gap", "method": {"name": "HSE06, without phonons or spin–orbit coupling", "program": "dft", "known_error": "In our tests on 44 magnetic insulators of 3d metals, HSE06 missed the measured gap, mostly an edge of absorption, by 0.7 eV on average, and was usually too wide."}, "notes": ["The least direct gap is taken within one spin.", "HSE06's band edges were sought on its k-mesh, at points where the ground state's bands lie at or near their edges, and where its own levels pointed to a narrower gap. So a place that symmetry doesn't fix is usually taken from those bands, and is only rough.", "Coordinates of k are in the reciprocal axes of the conventional cell.", "The remaining notes are on the crystal's structure and ground state.", "Without a U, r²SCAN can turn an insulating oxide or halide with moments into a metal.", "r²SCAN can give a metal moments that are too large, or that the real one lacks, and can choose the wrong order."], "caution": "The crystal's structure or ground state is in some doubt; see the notes after the results.", "values": {"band_gap_eV": 2.18, "gap_type": "indirect", "valence_top_at": "A", "conduction_bottom_at": "Γ", "least_direct_gap_eV": 3.35, "least_direct_gap_at": "near k = (0.14, 0, 0)", "sizes_of_the_largest_moments_within_atomic_spheres_μB": {"Cu": 0.87}}, "structure": {"cell": {"a": 3.995, "c": 12.038}, "sites": [["K", "1a", 0, 0, 0], ["K", "2g", 0, 0, 0.3324], ["Cu", "2h", 0.5, 0.5, 0.1667], ["Mg", "1d", 0.5, 0.5, 0.5], ["F", "1c", 0.5, 0.5, 0], ["F", "2e", 0, 0.5, 0.5], ["F", "2h", 0.5, 0.5, 0.3351], ["F", "4i", 0, 0.5, 0.1661]], "relaxed_in": "r²SCAN", "starting_structure": "a calculated one from the Materials Project"}, "ground_state": {"method": "r²SCAN", "program": "dft", "energy_above_hull_meV_per_atom": 18, "band_gap_eV": 0.0, "magnetic_order": "ferromagnetic", "kind_of_order_is_decided_in_this_method": false}, "notes_on_the_results": {"notes": ["Both edges belong to the minority spin.", "The structure was relaxed as a metal's, since r²SCAN leaves it no gap.", "The remaining notes are on the crystal's structure and ground state.", "The magnetic order is undecided, since the lowest states are too close to rank with confidence.", "The Cu ions lie on a symmetry axis and, by a rough count from the net moment, may have their d level partly filled, and no run started from a Jahn–Teller distortion that alternates from ion to ion. So r²SCAN could have missed a gap that needs such a distortion, or an order of the orbitals or charges.", "The ground state's Fermi level lies about 1.2 eV below a gap of about 3.0 eV, with 2 holes between them for every 15 atoms."]}, "run_times": {"this_property": ["HSE06 single point with band energies (15 atoms, 147 k-points, bands at 5 k-points, spin-polarised): 2.2 min on 16 vCPUs (Intel Xeon)."]}}